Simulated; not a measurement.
{"formula": "ZnO", "space_group": "P6_3mc", "property": "point defect", "of": {"defect": "Ge on Zn's site"}, "method": {"name": "r²SCAN supercell at one k-point, searched from several starting structures in PBEsol, relaxed in VASP, given its energies by single points in our DFT code, corrected for its size, and set against HSE06's band edges, with VASP's changes of energy in a larger supercell of 140 atoms", "program": "VASP 6.6.1 for the supercells' structures, with our DFT code for their energies, our DFT code for the band edges and the permittivity, and pydefect 0.10.1 for the correction", "known_error": "This sort of defect wasn't checked systematically, but donors' levels deeper than 0.1 eV were 0.4 eV from measured ones on average, and anion vacancies' 0.6 eV; formation energies were 0.5 eV off for Schottky and Frenkel pairs, nearly all in halides, and a like calculation of neutral oxygen vacancies was 0.8 eV off; those tests had no larger supercell. All those tests but the oxygen vacancies' had VASP's energies for the supercells, and not our DFT code's. The cells weren't relaxed again in our DFT code, which would usually change the energies only slightly."}, "notes": ["Charges from +2 to 0 were calculated, in a supercell of 72 atoms whose images lie 9.7 Å apart. There, at one mean-value k-point, away from Γ, VASP relaxed ten defect structures with PBEsol, and then, with r²SCAN, the best at each charge that the defect held. A relaxation stops, often at its first step in the second functional, once it is predicted to gain under 4 meV more in the first or 8 meV in the second, and that gain is counted. One that runs out of steps may have up to 50 meV left. The size correction (after Kumagai and Oba) uses a static permittivity of 8.8 to 9.7 by axis.", "The remaining notes are on the crystal's structure and ground state.", "The gap of an oxide of Zn, Cd, In or tetravalent Sn in r²SCAN is often half the real one."], "caution": "Some of these results are doubtful; see the notes after them.", "values": {"host_band_gap_eV": 2.53, "stable_charges": [2, 1, 0], "further_charges_may_be_stable": true, "transition_levels": [{"charges": "+2/+1", "above_valence_band_eV": 2.4, "below_conduction_band_eV": 0.13, "kind": "shallow donor"}, {"charges": "+1/0", "above_valence_band_eV": 2.49, "below_conduction_band_eV": 0.03, "kind": "shallow donor"}], "formation_energy_with_fermi_level_at_valence_band_top_eV": {"+2": -4.06, "+1": -1.66, "0": 0.83}, "formation_energy_with_fermi_level_in_mid_gap_eV": -1.53, "growth_for_these_energies": {"favours_the_defect": "most", "chemical_potentials_from_elements_at_0_K_eV": {"Ge": 0.0, "Zn": -0.41}, "in_equilibrium_with": ["elemental Ge", "solid Zn₂GeO₄ from Alexandria"]}}, "structure": {"cell": {"a": 3.235, "c": 5.212}, "sites": [["Zn", "2b", "1/3", "2/3", 0], ["O", "2b", "1/3", "2/3", 0.3795]], "relaxed_in": "r²SCAN", "starting_structure": "a measured one from the Crystallography Open Database"}, "ground_state": {"method": "r²SCAN", "program": "our DFT code", "energy_above_hull_meV_per_atom": 0, "magnetic_order": "none"}, "notes_on_the_results": {"notes": ["Aligned by the mean electrostatic potential, HSE06's valence-band top lies 0.92 eV below r²SCAN's, and its conduction-band bottom 0.38 eV above r²SCAN's, whose gap is 1.23 eV with the supercell's settings. Unless it is said below, a deep level stays put while those edges move, so its depth changes by that edge's shift.", "The formation energies and levels are from single points in our DFT code with r²SCAN, at the same k-point, on the structures that VASP relaxed: the perfect cell's and the defect's at a charge of +2. The elements' energies are our DFT code's too, as the chemical potentials are. The structures, the spins, the orbitals that decide which states count, the band masses and the changes in the larger supercell are VASP's. So are r²SCAN's own gap and band edges above.", "With r²SCAN, VASP also relaxed the states that are stable or nearly so in a larger supercell, of 140 atoms whose images lie 12.4 Å apart, and corrected them likewise. That changed their energies by −0.08 eV at +2. The results include those changes, while the structures and any other state's energy are the first cell's. Counting from the valence-band top, the first cell alone gave (+2/+1) shallow, about 0.13 eV from the conduction-band bottom by a hydrogen-like model; (+1/0) shallow, about 0.034 eV from the conduction-band bottom by a hydrogen-like model.", "The level (+2/+1) is shallow: no deeper state of its electron was found by a search that began in PBEsol, and a hydrogen-like model with a calculated band mass of 0.2 free-electron masses binds it by roughly 0.13 eV. The level (+1/0) is shallow: no deeper state of its electron was found by a search that began in PBEsol, and a hydrogen-like model with a calculated band mass of 0.2 free-electron masses binds it by roughly 0.034 eV.", "At a charge of +2, it has 4 O at 1.79 Å, where Zn had 4 O at 1.97 Å.", "No run was made at a negative charge, since the search stops where PBEsol shows no level of the defect's own for more electrons, so such a state isn't ruled out.", "O₂ is taken as no richer than at 1000 K and 1 bar, and all else is at 0 K. With the Fermi level less than 2.03 eV above the valence-band top its energy is below zero, so it would form until it had pushed the Fermi level back.", "Only the nearest neighbours are listed, so longer bonds may be left out. HSE06 often makes so wide a gap too narrow, by a few tenths of an eV or, in the widest, by over 2 eV, so levels may lie further from one edge or both than is given, and one just inside the true gap may be missed. The edges' error also passes into the formation energies of charged states, and of those with a shallow or localised carrier.", "The functionals r²SCAN and HSE06 agree that this defect can turn positive (a donor level), and that it is stable at a charge of +2, +1 and 0. A level counts here however deep it is, and needn't dope the crystal. Further charges may be stable in each. Of the levels that can be compared, (+2/+1) differs most: r²SCAN and HSE06 make it shallow by the same hydrogen-like model, and differ by under 1% of the gap. These results aren't independent: the hybrid starts from r²SCAN's structures and spins and tries no other charge, and r²SCAN takes HSE06's band edges. The defect wasn't calculated in DD-RSH-CAM. The programs differ too, since r²SCAN's energies are our DFT code's and a hybrid's are VASP's, which can account for part of any disagreement."]}, "run_times": {"this_property": ["Our DFT code, r²SCAN single point, 3 runs: from 4 s (4 atoms, 245 k-points) to 16 s (72 atoms, 1 k-point) on 4 vCPUs (Intel Xeon), summing to 33 s.", "Our DFT code, HSE06 single point with band energies (4 atoms, 405 k-points, bands at 1 k-point): 16 s on 16 vCPUs (AMD EPYC).", "Our DFT code, r²SCAN single point with band energies (4 atoms, 486 k-points, bands at 4 k-points): 6 s on 4 vCPUs (Intel Xeon Platinum 8488C).", "Our DFT code, r²SCAN DFPT Γ-point phonons, permittivity and Born charges with their ground state (4 atoms, 600 k-points, further k-points of its own for the field's response): 44 s on 4 vCPUs (Intel Xeon).", "pydefect, finite-size charge corrections, 7 runs: 2 to 3 s each on 4 vCPUs, summing to 15 s.", "Its runs, timed or not, include those on the perfect crystal, and any on an element, but not those behind its hull of competing phases."]}}